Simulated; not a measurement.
{"formula": "CoNi14Zn", "space_group": "Amm2", "property": "relaxed structure and formation energy", "method": {"name": "r²SCAN", "program": "dft", "known_error": "On magnetic metals in our tests, it missed measured formation enthalpies by 0.08 eV per atom and volumes by 2% on average. Its competing phases and elements may have used any of our builds. Put on one zero, their energies agreed within 0.13 meV per atom in nine of ten, but about one magnetic run in fifty ended in another state."}, "notes": ["A learned potential took the relaxation's first steps, and DFT finished it. No distortion of lower symmetry was looked for, except any that an order of spins or orbitals brings, so the crystal may be unstable against one.", "The hull is built from a list of measured and predicted phases of these elements, in the same method. Most of those were relaxed by a learned potential and then loosely by DFT, which in a few left the potential's cell as it was.", "In our tests the cohesive energies of 22 transition metals missed by 0.4 eV per atom on average, and a compound carries its elements' errors in proportion.", "The states at the Fermi level are averaged over about 0.1 eV.", "A label such as Ni1 counts that element's sites, in the structure's order.", "The formation energy is relative to ferromagnetic fcc Co (lower in r²SCAN than its usual form), ferromagnetic fcc Ni and hcp Zn.", "Our list of phases has no other structure of this formula, so none was compared.", "r²SCAN puts the magnetic metals Cr, Fe and Co too low in energy beside many of their compounds, so one that has been made can seem unstable, most of all where that element is among its competing phases. In our tests, the formation energies of CoSb, Co₂P, Zr₂Co, HfCo₂, FeGe, FeSi and Cr₃Si lay about 0.1 to 0.2 eV per atom above measured ones, but those of Pt's alloys with Cr or Fe (CrPt₃, FePt, FePt₃ and Fe₃Pt) lay about as far below.", "r²SCAN can give a metal moments that are too large, or that the real one lacks, and can choose the wrong order."], "values": {"formation_energy_eV_per_atom": 0.003, "energy_above_hull_meV_per_atom": 38, "cohesive_energy_eV_per_atom": 4.46, "band_gap_eV": 0.0, "states_at_fermi_level_per_eV_per_atom": 1.08, "unenhanced_sommerfeld_coefficient_mJ_per_K2_per_mol_of_atoms": 2.54, "density_g_per_cm3": 9.2, "volume_Å3_per_atom": 10.68, "magnetic_order": "ferromagnetic", "kind_of_order_is_decided_in_this_method": true, "net_moment_μB_per_formula_unit": 11.43, "dimensions_of_bonding": 3, "is_polar": true, "nearest_neighbours_Å": {"Co–Ni": 2.46, "Ni–Ni": 2.46, "Ni–Zn": 2.46}, "neighbours": {"Co": "10 Ni (2 at 2.46 and 8 at 2.47 Å) and 2 Zn at 2.48 Å [anticuboctahedron]", "Ni1, Ni2 and Ni6": "12 Ni at 2.46 to 2.49 Å [anticuboctahedron]", "Ni3": "11 Ni at 2.46 to 2.49 Å and 1 Co at 2.47 Å [cuboctahedron]", "Ni4": "11 Ni at 2.46 to 2.49 Å and 1 Zn at 2.49 Å [cuboctahedron]", "Ni5": "2 Zn at 2.46 and 2.47 Å, 8 Ni at 2.46 to 2.49 Å and 2 Co at 2.46 and 2.47 Å [anticuboctahedron]", "Ni7": "10 Ni at 2.46 to 2.49 Å, 1 Co at 2.47 Å and 1 Zn at 2.48 Å [cuboctahedron]", "Zn": "10 Ni at 2.46 to 2.49 Å and 2 Co at 2.48 Å [anticuboctahedron]"}, "lowest_mixture_of_other_formulas": [{"formula": "CoNi8", "space_group": "I4/mmm", "share_of_atoms": 0.562, "formation_energy_eV_per_atom": -0.007, "structure_is_from": "Alexandria"}, {"formula": "Ni", "share_of_atoms": 0.312}, {"formula": "NiZn", "space_group": "P4/mmm", "share_of_atoms": 0.125, "formation_energy_eV_per_atom": -0.254, "structure_is_from": "the Materials Project"}], "energy_above_that_mixture_meV_per_atom": 38}, "structure": {"cell": {"a": 8.08, "b": 4.963, "c": 8.519}, "sites": [["Co", "2a", 0, 0, 0], ["Ni", "2b", 0.5, 0, 0.163], ["Ni", "2b", 0.5, 0, 0.6625], ["Ni", "4c", 0.2491, 0, 0.8321], ["Ni", "4c", 0.2522, 0, 0.3304], ["Ni", "4d", 0, 0.249, 0.7496], ["Ni", "4e", 0.5, 0.2492, 0.9124], ["Ni", "8f", 0.2508, 0.2491, 0.0812], ["Zn", "2a", 0, 0, 0.499]], "relaxed_in": "r²SCAN", "before_relaxation": {"source": "a calculated one from the Alexandria database", "space_group": "Amm2", "cell": {"a": 8.163, "b": 4.999, "c": 8.645}, "sites": [["Co", "2a", 0, 0, 0], ["Ni", "2b", 0.5, 0, 0.1666], ["Ni", "2b", 0.5, 0, 0.6669], ["Ni", "4c", 0.2487, 0, 0.8342], ["Ni", "4c", 0.2524, 0, 0.3326], ["Ni", "4d", 0, 0.2495, 0.7507], ["Ni", "4e", 0.5, 0.2498, 0.9166], ["Ni", "8f", 0.2508, 0.2477, 0.0838], ["Zn", "2a", 0, 0, 0.5003]]}}, "notes_on_the_results": {"notes": ["The relaxed crystal is itself among the listed phases, one from Alexandria."]}, "run_times": {"relaxation_and_ground_state": ["The learned potential PET-OMat, first guess at the structure, which DFT may not use (16 atoms): 11 s on 4 vCPUs (AMD EPYC).", "r²SCAN single point, 2 runs (16 atoms): 64 s (288 k-points, light settings) and 1.9 min (75 k-points, spin-polarised) on 4 vCPUs (Intel Xeon).", "r²SCAN single point, 58 runs (spin-polarised): from 13 s (16 atoms, 288 k-points, light settings) to 7.5 min (32 atoms, 144 k-points, light settings) on 16 vCPUs, summing to 73 min.", "r²SCAN relaxation, 5 runs (spin-polarised): from 29 s (16 atoms, 256 k-points, 5 steps) to 3.5 min (16 atoms, 1,372 k-points, 4 steps) on 16 vCPUs, summing to 8.5 min.", "r²SCAN single point with band energies (16 atoms, 1,372 k-points, bands at 219 k-points, spin-polarised): 3.9 min on 16 vCPUs (Intel Xeon).", "Together these used 23 vCPU-hours."]}}